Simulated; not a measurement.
{"formula": "Sr2OSe", "space_group": "P2_1/c", "property": "effective masses", "method": {"name": "r²SCAN+rVV10 without spin–orbit coupling or phonons, as the bare bands' conductivity masses, averaged over each edge's carriers at 300 K", "program": "The DFT code and BoltzTraP2 26.3.1", "known_error": "In our tests against HSE06 with spin–orbit coupling, r²SCAN's mean masses were 8% off for the electrons of 12 semiconductors and 13% off for the holes of nine, which were mostly too light."}, "notes": ["A carrier's mass is the harmonic mean over directions.", "The distance to the next band is the least at one k-point, among the states within 0.1 eV of the edge.", "The remaining notes are on the crystal's structure and ground state.", "The gap in r²SCAN+rVV10 is typically 20 to 30% too narrow, by our tests."], "caution": "The crystal's structure or ground state is in some doubt; see the notes after the results.", "structure": {"cell": {"a": 7.481, "b": 7.934, "c": 6.764, "beta": 104.98}, "sites": [["Sr", "4e", 0.0597, 0.1196, 0.2323], ["Sr", "4e", 0.3691, 0.7497, 0.9668], ["O", "4e", 0.138, 0.6658, 0.6401], ["Se", "4e", 0.3144, 0.0799, 0.6926]], "relaxed_in": "r²SCAN+rVV10", "starting_structure": "a calculated one from the Alexandria database"}, "values": {"electron_mass_mₑ": 0.38, "electron_masses_by_direction_mₑ": {"at 7° from the normal to the ab plane": 0.35, "at 7° from a": 0.39, "along b": 0.43}, "electron_density_of_states_mass_mₑ": 0.38, "effective_density_of_conduction_states_at_300_K_per_cm3": 5.8e+18, "conduction_bottom_at": "Γ", "distance_to_the_next_conduction_band_eV": 0.42, "hole_mass_mₑ": 1.4, "hole_masses_by_direction_mₑ": {"at 10° from [10−1]": 0.97, "along b": 1.3, "at 4° from [101]": 2.6}, "hole_density_of_states_mass_mₑ": 4.6, "effective_density_of_valence_states_at_300_K_per_cm3": 2.5e+20, "valence_top_at": "Γ", "distance_to_the_next_valence_band_eV": 0.0}, "ground_state": {"method": "r²SCAN+rVV10", "program": "dft", "energy_above_hull_meV_per_atom": 93, "magnetic_order": "none"}, "notes_on_the_results": {"notes": ["The remaining notes are on the crystal's structure and ground state.", "Another structure of this formula, one from Alexandria in space group P4/nmm, lies 21 meV per atom below the crystal."]}, "run_times": {"this_property": ["r²SCAN+rVV10 single point with band energies, 6 runs (16 atoms, 24 k-points): from 10 s (bands at 50 k-points) to 34 s (bands at 288 k-points) on 16 vCPUs (AMD EPYC), summing to 2.1 min.", "r²SCAN+rVV10 single point with band energies (16 atoms, 24 k-points, bands at 1 k-point): 10 s on 4 vCPUs (AMD EPYC).", "BoltzTraP2, band interpolation and Boltzmann transport (16 atoms, 8 bands, 829 irreducible k-points): 32 s on 4 vCPUs (AMD EPYC).", "Together these used 36 vCPU-minutes."]}}